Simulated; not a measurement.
{"formula": "La2Ru2Cu", "space_group": "Immm", "property": "relaxed structure and formation energy", "method": {"name": "r²SCAN", "program": "dft", "known_error": "On alloys and other crystals with few anions or none in our tests, it missed measured formation enthalpies by 0.05 eV per atom and volumes by 1.5% on average. Its competing phases and elements may have used any of our builds. Put on one zero, their energies agreed within 0.13 meV per atom in nine of ten, but about one magnetic run in fifty ended in another state."}, "notes": ["DFT took every step of the relaxation. No distortion of lower symmetry was looked for, except any that an order of spins or orbitals brings, so the crystal may be unstable against one.", "The hull is built from a list of measured and predicted phases of these elements, in the same method. Most of those were relaxed by a learned potential and then loosely by DFT, which in a few left the potential's cell as it was.", "In our tests the cohesive energies of 22 transition metals missed by 0.4 eV per atom on average, and a compound carries its elements' errors in proportion.", "The states at the Fermi level are averaged over about 0.1 eV.", "The formation energy is relative to double hcp La, hcp Ru and fcc Cu.", "Our list of phases has no other structure of this formula, so none was compared."], "caution": "Some of these results are doubtful; see the notes after them.", "values": {"formation_energy_eV_per_atom": -0.155, "energy_above_hull_meV_per_atom": 54, "cohesive_energy_eV_per_atom": 5.02, "band_gap_eV": 0.0, "states_at_fermi_level_per_eV_per_atom": 0.55, "unenhanced_sommerfeld_coefficient_mJ_per_K2_per_mol_of_atoms": 1.29, "density_g_per_cm3": 8.61, "volume_Å3_per_atom": 20.97, "magnetic_order": "none", "dimensions_of_bonding": 3, "is_polar": false, "nearest_neighbours_Å": {"Ru–Cu": 2.68, "La–Ru": 2.79}, "neighbours": {"La": "6 Ru (2 at 2.79 and 4 at 3.17 Å, the nearest two 63° apart), 4 Cu (2 at 3.28 and 2 at 3.32 Å) and 5 La (1 at 3.58 and 4 at 3.63 Å)", "Ru": "2 Cu at 2.68 Å, 2 Ru at 2.68 and 2.91 Å and 6 La (2 at 2.79 and 4 at 3.17 Å)", "Cu": "4 Ru at 2.68 Å and 8 La (4 at 3.28 and 4 at 3.32 Å)"}, "lowest_mixture_of_other_formulas": [{"formula": "LaRu", "space_group": "P6_3/mmc", "share_of_atoms": 0.72, "formation_energy_eV_per_atom": -0.244, "structure_is_from": "OQMD"}, {"formula": "LaCu5", "space_group": "P6/mmm", "share_of_atoms": 0.24, "formation_energy_eV_per_atom": -0.137, "structure_is_from": "the Materials Project"}, {"formula": "Ru", "share_of_atoms": 0.04}], "energy_above_that_mixture_meV_per_atom": 54, "lower_form_from_a_second_start": {"space_group": "Immm", "cell": {"a": 4.644, "b": 4.987, "c": 9.284}, "sites": [["La", "4i", 0, 0, 0.3083], ["Ru", "4g", 0, 0.2561, 0], ["Cu", "2b", 0, 0.5, 0.5]]}}, "structure": {"cell": {"a": 4.494, "b": 5.587, "c": 8.352}, "sites": [["La", "4i", 0, 0, 0.2858], ["Ru", "4g", 0, 0.2601, 0], ["Cu", "2b", 0, 0.5, 0.5]], "relaxed_in": "r²SCAN", "before_relaxation": {"source": "a calculated one from the Alexandria database", "space_group": "Immm", "cell": {"a": 4.472, "b": 5.663, "c": 8.425}, "sites": [["La", "4i", 0, 0, 0.2877], ["Ru", "4g", 0, 0.2603, 0], ["Cu", "2b", 0, 0.5, 0.5]]}}, "notes_on_the_results": {"notes": ["In a separate calculation of its elastic constants at 0 K, a strain lowered the structure's energy, so it came out mechanically unstable. These values are for it undistorted.", "Started from a learned potential's guess instead, DFT relaxes the crystal into another form, with space group Immm and 21.50 Å³ per atom, which is 15 meV per atom lower, and which the energy above the hull doesn't count.", "Neighbours in that form: La has 4 Cu (2 at 3.06 and 2 at 3.69 Å), 6 Ru (2 at 3.13 and 4 at 3.17 Å) and 5 La (1 at 3.56 and 4 at 3.58 Å). Ru has 2 Ru at 2.43 and 2.55 Å, 2 Cu at 2.65 Å and 6 La (2 at 3.13 and 4 at 3.17 Å). Cu has 4 Ru at 2.65 Å and 8 La (4 at 3.06 and 4 at 3.69 Å) [distorted icosahedron].", "The other values and the later notes are of the crystal, and not of that form.", "No lower state came from starting with parallel or opposed spins."]}, "run_times": {"relaxation_and_ground_state": ["The learned potential PET-MAD, first guess at the structure, which DFT may not use (5 atoms): 14 s on 4 vCPUs (Intel Xeon).", "r²SCAN single point, 18 runs: from 7 s (5 atoms, 384 k-points, light settings) to 32 s (10 atoms, 192 k-points, spin-polarised, light settings) on 4 vCPUs, summing to 4.2 min.", "r²SCAN single point, 5 runs (10 atoms, 192 k-points, spin-polarised, light settings): 10 to 15 s each on 16 vCPUs (AMD EPYC), summing to 62 s.", "r²SCAN relaxation, 3 runs (5 atoms): from 11 s (144 k-points, 5 steps) to 19 s (432 k-points, 5 steps) on 4 vCPUs, summing to 46 s.", "r²SCAN relaxation (5 atoms, 864 k-points, 5 steps): 12 s on 16 vCPUs (AMD EPYC).", "r²SCAN single point with band energies (5 atoms, 576 k-points, bands at 322 k-points): 15 s on 4 vCPUs (AMD EPYC).", "Together these used 41 vCPU-minutes."]}}